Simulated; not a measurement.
{"material": "amorphous SiO₂/largely crystalline HfO₂ with an oxide layer of 75% Sr and 25% La", "family": "dipole layers between amorphous silica and largely crystalline hafnia", "design": {"dopant": "La", "codopant": "Sr", "share": 75}, "added_cations_1e14_per_cm2": {"La": 1.81, "Sr": 5.44}, "method": "Learned potentials made this structure. NEP89 quenched the two films, and PET-MAD relaxed them, and then, with every mass set to 25 u, melted the middle of the stack at 5000 K, held it at 3200 K for 4.5 ps, cooled it to 1400 K in 9 ps and then to 100 K, and relaxed it. r²SCAN at 500 eV (PAW, Γ point, dipole correction) then relaxed it for up to 12 steps, towards 0.12 eV/Å. Atoms tagged 0 stayed where the potentials put them, and those tagged 2 moved as one body. The undoped stacks' and crystalline oxides' values were calculated beforehand in the DFT code, with the same PAW files. A threshold shift is the vacuum step of a blank, which is the same stack with a layer of HfO₂, less this stack's.", "check_against_measurements": "This method missed its check: for six elements, differences between mean shifts were 0.32 V off, where 0.25 was allowed and predicting no change gives 0.44. That supports a large change's direction, and not its size. The other quantities are unchecked. Measured with Sr alone, in other stacks: the most negative of five caps of unknown dose (Kirsch et al., Applied Physics Letters, 2008), whose shifts were 0.25 to 0.6 V in size (Sivasubramani et al., VLSI Symposium 2007).", "limits": "There is no silicon channel, gate metal or fixed charge, and the layer was put at the interface by hand. The potentials have no explicit long-range electrostatics. PET-MAD's energies favour large dipoles more than r²SCAN's do, so it probably exaggerates differences between layers. The slab's free faces can set its gap. The melt's height is fixed by an assumed volume for each oxide, which the added thickness mostly repeats.", "note": "This is one small glass. Its step scatters from glass to glass by 0.6 to 1.2 V, depending on the layer, so only the mean of many is a prediction. A state's shares are as the DFT code divides it among the atoms, and another division would give other shares.", "zero_of_the_shifts": "The blank only adds HfO₂ to HfO₂, which should shift nothing, yet its vacuum step lies 0.26 ± 0.05 V from that of the stack with no layer, for an unknown cause. So the zero of these shifts is unsure by about that much, and those from the blank were mostly more negative than the measured ones.", "threshold_shift_of_all_cells_V": {"mean": -1.017, "standard_error": 0.077, "cells": 128, "mean_from_the_stack_with_no_layer": -0.752}, "r2SCAN": {"vacuum_step_hafnia_less_silica_eV": 0.713, "slab_gap_eV": 3.468, "highest_filled_state_shares": {"Si": 0.0, "O": 0.95, "Hf": 0.04, "Sr": 0.0, "La": 0.0}, "lowest_empty_state_shares": {"Si": 0.29, "O": 0.65, "Hf": 0.0, "Sr": 0.04, "La": 0.01}, "threshold_shift_V": -1.954, "largest_force_left_eV_per_angstrom": 0.749, "dopants": {"La": {"effective_coordination_number": 4.76, "oxygen_bond_angstrom": 2.369, "share_of_its_oxygens_on_Si": 0.5, "share_of_its_oxygens_on_Hf": 0.7}, "Sr": {"effective_coordination_number": 5.13, "oxygen_bond_angstrom": 2.476, "share_of_its_oxygens_on_Si": 0.7, "share_of_its_oxygens_on_Hf": 0.37}}, "Si_O_Si_bridges": 43, "oxygens_on_one_Si": 11, "O_O_bonds": 0}, "structure_from_the_learned_potentials": {"cell_angstrom": [10.5, 10.5, 29.0], "elements": "Si Si O O O O Si Si O Si Si Si O O Si O O O O O Si Si Si O Si Si O O Si Si O Si O O O O O Si Si O O O O O O O O O O O Si O Si O O O Si O O O Si O O O O O O O O Si Si O O O O O Hf Hf Hf O O O Hf O O O O O Hf O Hf O Hf O O O O Hf O O Hf O Hf Hf Hf O O Hf Hf O Hf O O O O O Hf O O O O O Hf Hf Hf O Hf O Hf O O O O O O Hf O O O O O Hf O Hf O O Sr O O O Sr O La La Sr Sr O Sr O O Sr", "tags": "11101110100010000010101010011111000100001110011001001010010111100110010111211111121212222121212112221222111211222212111221212112221111222222112111111111111111111", "positions_angstrom": [[0.939, 0.856, 11.923], [8.317, 0.892, 9.197], [1.545, 6.128, 9.801], [2.651, 1.291, 7.205], [3.525, 6.963, 12.801], [7.876, 9.583, 12.159], [3.942, 8.463, 12.328], [8.625, 1.405, 6.095], [7.46, 6.874, 12.546], [2.862, 2.906, 7.135], [1.826, 6.92, 8.488], [10.411, 3.842, 6.046], [5.502, 5.315, 13.265], [6.499, 3.457, 7.369], [7.624, 4.631, 7.413], [4.256, 3.054, 6.214], [7.015, 5.874, 6.589], [8.949, 10.359, 5.673], [5.467, 8.561, 11.738], [7.37, 8.236, 5.547], [9.355, 9.458, 11.433], [3.783, 0.12, 7.242], [3.307, 3.523, 10.25], [3.461, 9.398, 6.211], [6.856, 8.388, 12.619], [7.291, 8.768, 8.753], [8.755, 1.414, 7.739], [7.195, 4.389, 11.445], [8.915, 4.929, 15.283], [8.079, 3.858, 10.22], [8.04, 4.732, 13.886], [3.925, 5.316, 12.753], [2.096, 7.242, 5.342], [6.136, 8.044, 7.863], [7.091, 1.838, 5.609], [0.482, 4.482, 12.663], [9.135, 4.276, 6.958], [0.604, 6.722, 5.829], [6.324, 7.329, 6.4], [3.176, 3.6, 8.594], [10.395, 2.08, 11.657], [10.414, 10.213, 12.404], [7.77, 2.256, 9.966], [7.843, 4.937, 8.976], [9.776, 2.42, 5.464], [7.615, 7.991, 10.058], [1.506, 8.587, 8.869], [1.421, 3.504, 6.629], [3.222, 7.095, 7.665], [9.657, 4.177, 10.407], [3.409, 7.758, 6.187], [8.639, 8.682, 7.794], [7.058, 5.315, 12.778], [4.869, 7.239, 5.678], [3.134, 8.79, 10.966], [10.0, 7.893, 5.564], [8.78, 8.806, 6.146], [1.724, 0.329, 10.527], [7.026, 10.352, 9.001], [9.316, 3.389, 15.715], [0.378, 3.601, 11.356], [7.94, 5.89, 16.194], [1.745, 3.333, 10.6], [5.224, 0.85, 7.018], [3.758, 9.966, 8.703], [9.988, 8.005, 11.375], [4.246, 2.307, 10.613], [0.204, 5.249, 5.209], [0.657, 6.54, 7.447], [2.439, 9.578, 9.737], [5.748, 2.313, 6.497], [9.299, 10.475, 10.086], [1.139, 2.325, 20.054], [6.946, 2.044, 16.083], [8.0, 2.338, 23.786], [8.986, 9.441, 19.905], [7.828, 5.849, 18.477], [5.333, 4.0, 19.586], [5.028, 7.327, 19.68], [2.993, 4.694, 13.895], [8.514, 0.672, 18.061], [2.75, 5.843, 23.779], [10.21, 7.678, 19.685], [10.442, 2.341, 23.729], [1.305, 3.83, 17.912], [8.002, 5.837, 23.781], [2.744, 9.342, 23.783], [10.396, 7.594, 21.772], [9.147, 7.59, 23.358], [3.206, 9.637, 16.449], [6.56, 9.338, 22.258], [9.127, 2.545, 19.518], [9.148, 0.587, 23.361], [4.09, 2.649, 18.731], [7.673, 4.085, 21.969], [6.086, 9.322, 20.093], [6.239, 7.385, 18.112], [3.894, 0.589, 23.359], [5.146, 0.588, 21.774], [7.675, 0.586, 21.972], [2.196, 2.073, 18.152], [5.147, 7.587, 21.772], [3.894, 7.591, 23.356], [3.896, 4.09, 23.36], [10.005, 0.707, 19.618], [0.967, 8.956, 14.713], [1.114, 5.908, 20.056], [1.31, 5.843, 22.253], [7.491, 9.381, 18.411], [6.473, 5.782, 20.151], [6.56, 5.837, 22.257], [7.674, 7.589, 21.971], [5.146, 4.088, 21.776], [10.398, 0.589, 21.773], [0.795, 7.889, 17.887], [10.443, 5.842, 23.726], [2.28, 10.315, 14.83], [3.463, 8.05, 18.8], [2.207, 1.701, 16.016], [2.424, 7.593, 21.964], [2.425, 0.592, 21.967], [1.071, 9.296, 20.12], [6.559, 2.335, 22.259], [8.197, 2.688, 17.471], [1.308, 9.342, 22.253], [6.254, 2.24, 20.185], [5.027, 0.719, 19.625], [10.438, 9.342, 23.728], [1.311, 2.341, 22.255], [2.749, 2.342, 23.784], [9.257, 4.497, 17.948], [6.715, 4.05, 18.123], [9.13, 5.875, 19.999], [0.777, 0.536, 18.032], [5.185, 9.338, 23.726], [9.147, 4.086, 23.356], [5.191, 2.338, 23.732], [5.193, 5.842, 23.732], [7.996, 9.338, 23.791], [2.425, 4.091, 21.969], [7.454, 9.167, 16.398], [10.427, 4.164, 19.585], [10.397, 4.087, 21.77], [2.139, 9.39, 18.243], [3.669, 9.573, 13.465], [4.104, 5.543, 19.285], [5.375, 0.445, 10.759], [8.746, 7.666, 18.219], [10.312, 5.745, 15.023], [1.809, 1.252, 13.241], [9.597, 6.68, 9.532], [3.813, 4.802, 11.214], [5.961, 0.207, 15.679], [1.174, 3.398, 14.712], [2.276, 5.996, 17.947], [5.967, 7.136, 15.756], [5.82, 0.117, 17.946], [9.653, 8.056, 16.018], [6.369, 8.728, 14.093], [3.143, 0.393, 19.168], [0.883, 6.888, 13.006]]}, "structure_after_r2SCAN": {"cell_angstrom": [10.5, 10.5, 29.0], "elements": "Si Si O O O O Si Si O Si Si Si O O Si O O O O O Si Si Si O Si Si O O Si Si O Si O O O O O Si Si O O O O O O O O O O O Si O Si O O O Si O O O Si O O O O O O O O Si Si O O O O O Hf Hf Hf O O O Hf O O O O O Hf O Hf O Hf O O O O Hf O O Hf O Hf Hf Hf O O Hf Hf O Hf O O O O O Hf O O O O O Hf Hf Hf O Hf O Hf O O O O O O Hf O O O O O Hf O Hf O O Sr O O O Sr O La La Sr Sr O Sr O O Sr", "tags": "11101110100010000010101010011111000100001110011001001010010111100110010111211111121212222121212112221222111211222212111221212112221111222222112111111111111111111", "positions_angstrom": [[0.982, 0.82, 11.84], [8.374, 0.814, 9.176], [1.568, 6.095, 9.793], [2.651, 1.291, 7.205], [3.885, 6.952, 12.626], [7.945, 9.48, 12.058], [4.276, 8.449, 12.095], [8.625, 1.405, 6.095], [7.579, 6.567, 11.957], [2.862, 2.906, 7.135], [1.826, 6.92, 8.488], [10.411, 3.842, 6.046], [5.72, 5.156, 13.211], [6.499, 3.457, 7.369], [7.624, 4.631, 7.413], [4.256, 3.054, 6.214], [7.015, 5.874, 6.589], [8.949, 10.359, 5.673], [5.552, 8.583, 11.077], [7.37, 8.236, 5.547], [9.456, 9.447, 11.421], [3.783, 0.12, 7.242], [3.329, 3.45, 10.232], [3.461, 9.398, 6.211], [6.964, 8.119, 11.911], [7.291, 8.768, 8.753], [8.755, 1.414, 7.739], [7.058, 4.068, 11.297], [9.24, 4.683, 14.845], [8.109, 3.758, 10.149], [8.38, 4.593, 13.424], [4.142, 5.305, 12.725], [2.096, 7.242, 5.342], [6.136, 8.044, 7.863], [7.091, 1.838, 5.609], [0.742, 4.387, 12.542], [9.135, 4.276, 6.958], [0.604, 6.722, 5.829], [6.324, 7.329, 6.4], [3.176, 3.6, 8.594], [10.397, 2.009, 11.562], [10.442, 10.228, 12.415], [7.842, 2.16, 9.93], [7.843, 4.937, 8.976], [9.776, 2.42, 5.464], [7.69, 7.976, 10.049], [1.524, 8.552, 8.861], [1.421, 3.504, 6.629], [3.222, 7.095, 7.665], [9.663, 4.138, 10.403], [3.409, 7.758, 6.187], [8.639, 8.682, 7.794], [7.196, 5.116, 12.524], [4.869, 7.239, 5.678], [3.075, 8.648, 10.982], [10.0, 7.893, 5.564], [8.78, 8.806, 6.146], [1.716, 0.257, 10.459], [7.026, 10.352, 9.001], [9.67, 3.114, 15.142], [0.432, 3.507, 11.29], [8.154, 5.434, 15.785], [1.76, 3.19, 10.478], [5.224, 0.85, 7.018], [3.758, 9.966, 8.703], [10.083, 7.995, 11.332], [4.284, 2.229, 10.512], [0.204, 5.249, 5.209], [0.657, 6.54, 7.447], [2.499, 9.517, 9.743], [5.748, 2.313, 6.497], [9.375, 10.39, 10.016], [1.663, 1.878, 19.516], [7.432, 1.6, 15.542], [8.552, 1.864, 23.246], [9.522, 8.982, 19.344], [8.328, 5.417, 17.954], [5.865, 3.542, 19.082], [5.545, 6.869, 19.161], [3.239, 4.833, 13.953], [9.078, 0.179, 17.454], [3.302, 5.369, 23.239], [10.764, 7.209, 19.132], [10.993, 1.867, 23.188], [1.804, 3.405, 17.345], [8.554, 5.363, 23.24], [3.295, 8.868, 23.243], [10.947, 7.12, 21.232], [9.698, 7.116, 22.818], [3.753, 9.378, 15.922], [7.111, 8.864, 21.718], [9.662, 2.067, 18.942], [9.699, 0.113, 22.82], [4.626, 2.195, 18.249], [8.224, 3.611, 21.429], [6.634, 8.875, 19.56], [6.803, 6.998, 17.652], [4.445, 0.115, 22.818], [5.698, 0.114, 21.234], [8.227, 0.112, 21.432], [2.742, 1.654, 17.72], [5.698, 7.113, 21.231], [4.446, 7.117, 22.815], [4.448, 3.616, 22.82], [10.537, 0.236, 19.054], [1.498, 8.774, 14.205], [1.66, 5.448, 19.484], [1.862, 5.369, 21.712], [8.0, 8.909, 17.87], [6.995, 5.327, 19.618], [7.112, 5.363, 21.717], [8.226, 7.115, 21.43], [5.698, 3.614, 21.235], [10.949, 0.115, 21.232], [1.358, 7.465, 17.339], [10.994, 5.368, 23.185], [2.724, 10.207, 14.448], [4.076, 7.597, 18.111], [2.756, 1.466, 15.614], [2.976, 7.12, 21.424], [2.977, 0.118, 21.427], [1.638, 8.822, 19.572], [7.111, 1.861, 21.718], [8.668, 2.245, 16.936], [1.859, 8.869, 21.713], [6.809, 1.775, 19.646], [5.578, 0.261, 19.112], [10.99, 8.869, 23.188], [1.862, 1.868, 21.715], [3.3, 1.868, 23.244], [9.753, 4.053, 17.408], [7.237, 3.566, 17.632], [9.665, 5.426, 19.464], [1.339, 0.085, 17.475], [5.736, 8.864, 23.186], [9.699, 3.613, 22.816], [5.742, 1.864, 23.192], [5.744, 5.368, 23.191], [8.547, 8.864, 23.251], [2.976, 3.617, 21.429], [7.851, 8.68, 15.786], [10.928, 3.733, 19.039], [10.948, 3.614, 21.23], [2.701, 8.951, 17.727], [4.155, 9.809, 13.008], [4.654, 5.095, 18.702], [5.702, 0.661, 11.138], [9.298, 7.216, 17.658], [10.579, 5.592, 14.731], [1.967, 1.231, 13.041], [9.644, 6.596, 9.584], [3.832, 4.692, 11.242], [6.377, -0.227, 15.146], [1.542, 3.268, 14.629], [2.832, 5.564, 17.358], [6.231, 6.785, 15.352], [6.372, -0.319, 17.425], [10.184, 7.881, 15.533], [6.194, 8.166, 13.388], [3.686, -0.058, 18.683], [1.309, 6.778, 12.596]]}, "run_times": ["melt and quench of 2 cells with the learned potential PET-MAD, 64 runs (161 atoms): 2,054 to 5,359 s each on 4 vCPUs (AMD EPYC, Intel Xeon).", "r²SCAN relaxation, 128 runs (161 atoms): 134 to 1,491 s each on 16 vCPUs (AMD EPYC, Intel Xeon).", "HSE06 single point, 4 runs (161 atoms): 350 to 534 s each on 16 vCPUs (AMD EPYC)."]}